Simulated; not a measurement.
{"formula": "Cs2MnW3O12", "space_group": "R-3m", "property": "band gap", "method": {"name": "HSE06, without phonons or spin–orbit coupling, but for the values that name the coupling", "program": "dft", "known_error": "In our tests on 44 magnetic insulators of 3d metals, HSE06 missed the measured gap, mostly an edge of absorption, by 0.7 eV on average, and was usually too wide."}, "notes": ["The least direct gap is taken within one spin.", "HSE06's band edges were sought on its k-mesh, at points where the ground state's bands lie at or near their edges, and where its own levels pointed to a narrower gap. So a place that symmetry doesn't fix is usually taken from those bands, and is only rough.", "Excitations within a partly filled d shell can absorb light far below this gap.", "That is with the moments along c, and is only an estimate, since a magnet's band edges may be other states in the two methods.", "Coordinates of k are in the reciprocal axes of the conventional cell.", "The remaining notes are on the crystal's structure and ground state.", "r²SCAN+U can choose the wrong magnetic order, or give one to a crystal that really has none."], "structure": {"cell": {"a": 7.262, "c": 17.283}, "sites": [["Cs", "6c", 0, 0, 0.3705], ["Mn", "3a", 0, 0, 0], ["W", "9d", 0.5, 0, 0.5], ["O", "18h", 0.1211, 0.8789, 0.9362], ["O", "18h", 0.1235, 0.8765, 0.1907]], "relaxed_in": "r²SCAN+U (U = 1.7 eV on Mn and 3 eV on W)", "starting_structure": "a calculated one from the Alexandria database"}, "values": {"band_gap_eV": 2.81, "gap_type": "between opposite spins", "valence_top_at": "zone-boundary point k = (0, 0, 1.5)", "conduction_bottom_at": "Γ", "least_direct_gap_eV": 3.03, "least_direct_gap_at": "near k = (0.27, 0, 0.25)", "band_gap_with_spin_orbit_eV": 2.77, "sizes_of_the_largest_moments_within_atomic_spheres_μB": {"Mn": 2.55}}, "ground_state": {"method": "r²SCAN+U", "program": "dft", "energy_above_hull_meV_per_atom": 3, "band_gap_eV": 1.96, "band_gap_with_spin_orbit_eV": 1.92, "magnetic_order": "ferromagnetic"}, "notes_on_the_results": {"notes": ["The valence top is in the minority spin, and the conduction bottom in the other.", "The gap with spin–orbit coupling is HSE06's, less the 0.04 eV that the coupling takes from the gap in r²SCAN+U on this structure."]}, "run_times": {"this_property": ["HSE06 single point with band energies (18 atoms, 3×3×3 k-mesh, bands at 5 k-points, spin-polarised): 39 s on 16 vCPUs (Intel Xeon)."]}}